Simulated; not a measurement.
{"formula": "Li2S2", "space_group": "P4_2/mnm", "property": "refractive index and optical absorption", "method": {"name": "r²SCAN by independent particles, moved to HSE06's gap, without excitons, local fields, phonons or spin–orbit coupling", "program": "dft", "known_error": "In our tests on 54 crystals with direct gaps over 1.2 eV, it missed the refractive index measured below the gap by 3% on average, while Abbe numbers were about a quarter too high, and absorption near the edge was often only half the measured."}, "notes": ["Local fields, which are strong in a molecule or a molecular ion, would lower the index most along its bonds, and can halve the birefringence.", "The onsets share the error of HSE06's gap. In our tests on 150 semiconductors to which it gave 1 to 4 eV, HSE06 missed the measured gap by 0.3 eV on average, and was up to about 1 eV too narrow in ionic ones.", "Coordinates of k are in the reciprocal axes of the conventional cell.", "The remaining notes are on the crystal's structure and ground state.", "The gap in r²SCAN is typically 20 to 30% too narrow, by our tests."], "values": {"refractive_index_at_long_wavelengths": 1.89, "electronic_permittivity": 3.59, "refractive_index_at_589_nm": 1.95, "refractive_index_at_589_nm_by_polarisation": {"across c": 2.0, "along c": 1.84}, "birefringence_at_long_wavelengths": 0.144, "birefringence_at_589_nm": 0.153, "abbe_number": 23, "onset_of_direct_absorption_at_1_per_μm_eV": 3.45, "onset_above_band_gap_eV": 0.61, "onset_of_direct_absorption_at_10_per_μm_eV": 4.26, "direct_absorption_at_589_nm_per_μm": 0, "efficiency_of_an_ideal_solar_cell_0.5_μm_thick_by_direct_absorption_percent": 1.2}, "structure": {"cell": {"a": 5.055, "c": 6.059}, "sites": [["Li", "4d", 0, 0.5, 0.25], ["S", "4f", 0.1477, 0.1477, 0]], "relaxed_in": "r²SCAN", "starting_structure": "a calculated one from the Open Quantum Materials Database"}, "ground_state": {"method": "r²SCAN", "program": "dft", "energy_above_hull_meV_per_atom": 50, "magnetic_order": "none"}, "notes_on_the_results": {"notes": ["Every transition is moved up by 0.85 eV, which makes the least direct gap 3.41 eV, as in HSE06. The band gap in HSE06 is 2.84 eV, and without phonons nothing is absorbed between the two.", "The transition across r²SCAN's least direct gap, at a point near k = (0.25, 0.25, 0), is weak: its Kane energy 2|p|²/m is 0.18 eV, as a mean over polarisations (0.00 across c and 0.53 along c). The first transition at that point whose mean Kane energy is 1 eV or more lies 2.99 eV higher.", "The polarisations' onsets lie close together: their spread, from where one reaches 1 per μm to where all do, is 0.06 eV.", "Up to 10 eV, the mean ε₂, smoothed by 0.1 eV, has peaks of 0.82 at 4.2 eV, 7.4 at 7.8 eV, 6.7 at 8.7 eV and 6.0 at 9.5 eV.", "Sunlight (AM1.5G) offers 2.8 mA/cm² above the band gap of 2.84 eV, of which a film 500 nm thick on a mirror, with no reflection at its front, absorbs 0.5 by direct transitions. With only the radiative loss of a perfect absorber with that gap, a film's efficiency would be 1.2%. With so indirect a gap a real film also absorbs with a phonon's help, as silicon does, and could be far more efficient."]}, "run_times": {"this_property": ["HSE06 single point (8 atoms, 64 k-points): 5 s on 16 vCPUs (AMD EPYC).", "r²SCAN single point with independent-particle optics (8 atoms, 96 k-points, 48-point k-mesh for the optics, 49 bands, k·p interpolation between the k-points): 24 s on 4 vCPUs (Intel Xeon).", "r²SCAN single point with independent-particle optics (8 atoms, 96 k-points, 1 k-point for the optics, 15 empty bands): 7 s on 4 vCPUs (Intel Xeon).", "Together these used 3.4 vCPU-minutes."]}}